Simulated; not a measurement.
{"formula": "Ag2TcF7", "space_group": "C2/c", "property": "magnetic ordering temperature, exchange couplings and magnons", "method": {"name": "r²SCAN fit to collinear orders' energies, with a classical Monte Carlo", "program": "The DFT code and UppASD 6.0.2", "known_error": "On insulators in our tests, it came within a quarter of the measured ordering temperature for 8 of 17, and was mostly too high."}, "notes": ["The couplings are from the energies of collinear orders, with the relaxed crystal held. 16 runs were made, in cells of up to 40 atoms. The k-meshes have 18 to 36 points.", "The magnons are from linear spin-wave theory without anisotropy.", "The Curie–Weiss temperature is much rougher than an ordering temperature, and can have the wrong sign where couplings compete.", "A coupling's neighbours are the number of such pairs that an atom of its first site has, on average.", "With the same couplings, quantum spins S would have mean-field and Curie–Weiss temperatures (S + 1)/S times as large as these classical ones.", "The remaining notes are on the crystal's structure and ground state.", "r²SCAN can choose the wrong magnetic order, or give one to a crystal that really has none."], "caution": "The crystal's structure or ground state is in some doubt; see the notes after the results.", "structure": {"cell": {"a": 12.872, "b": 6.308, "c": 8.831, "beta": 129.48}, "sites": [["Ag", "8f", 0.189, 0.0738, 0.2741], ["Tc", "4e", 0, 0.6171, 0.25], ["F", "4e", 0, 0.9259, 0.25], ["F", "8f", 0.0892, 0.3456, 0.0251], ["F", "8f", 0.1172, 0.3698, 0.368], ["F", "8f", 0.1593, 0.3053, 0.7827]], "relaxed_in": "r²SCAN", "starting_structure": "a calculated one from the Alexandria database"}, "values": {"neel_temperature_K": 5.2, "mean_field_temperature_K": 9.6, "curie_weiss_temperature_K": -9.9, "model_keeps_the_order": true, "magnon_bandwidth_meV": 3.1, "fastest_magnon_speed_km_per_s": 1.6, "slowest_magnon_speed_km_per_s": 0.64, "mean_spins_with_what_they_induce_μB": {"Tc": 2.0}, "chief_couplings": [{"pair": "Tc–Tc", "distance_Å": 4.66, "neighbours": 2, "spins": "opposed", "J_meV": -0.98}, {"pair": "Tc–Tc", "distance_Å": 5.25, "neighbours": 2, "spins": "opposed", "J_meV": -0.08}, {"pair": "Tc–Tc", "distance_Å": 6.31, "neighbours": 2, "spins": "parallel", "J_meV": -0.07}, {"pair": "Tc–Tc", "distance_Å": 6.54, "neighbours": 2, "spins": "opposed", "J_meV": -0.1}, {"pair": "Tc–Tc", "distance_Å": 6.8, "neighbours": 2, "spins": "opposed", "J_meV": -0.09}, {"pair": "Tc–Tc", "distance_Å": 7.17, "neighbours": 4, "spins": "parallel", "J_meV": 0.07}, {"pair": "Tc–Tc", "distance_Å": 7.56, "neighbours": 4, "spins": "parallel", "J_meV": -0.05}]}, "ground_state": {"method": "r²SCAN", "program": "dft", "energy_above_hull_meV_per_atom": 9, "magnetic_order": "antiferromagnetic"}, "notes_on_the_results": {"notes": ["They are fitted to E = −Σ J e·e over pairs of unit vectors, so a positive J favours parallel spins. There are 7 couplings, out to 7.6 Å, which take in those of longer bonds. The fit misses the energies by 0.00 meV per spin, where those energies span 2.5 meV per spin.", "All of one atom's couplings add up to: Tc +2.49 meV. In such a sum each counts as positive where it favours this order. In the model, parallel spins lie 2.5 meV per spin above this order, with the structure held.", "In the model this order is stable against every small turn, so no spiral, canting or other order lies lower.", "The remaining notes are on the crystal's structure and ground state.", "Without a U, the gap in r²SCAN of a compound with moments on an open d shell can be several times too narrow."]}, "run_times": {"this_property": ["r²SCAN single point, 2 runs (20 atoms, 36 k-points, spin-polarised): 10 to 15 s each on 4 vCPUs (AMD EPYC).", "r²SCAN single point, 14 runs (40 atoms, spin-polarised): from 7 s to 21 s (both of those: 18 k-points) on 16 vCPUs, summing to 2.6 min.", "UppASD, classical Heisenberg Monte Carlo temperature scan with the model's ground state and spin waves (2 spins and 18 couplings per cell, supercells of some thousands of spins): 30 s on 16 vCPUs (AMD EPYC).", "Together these used 51 vCPU-minutes."]}}